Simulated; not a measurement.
{"formula": "MnIr2", "space_group": "Pnma", "property": "altermagnetism and spin splitting", "method": {"name": "r²SCAN", "program": "The DFT code and BoltzTraP2 26.3.1", "known_error": "Its classing of a given order agreed with a second analysis for all 137 antiferromagnets in our tests, and r²SCAN overstated the largest splitting by 40% in the one metal that we set against photoemission (Yang et al., arXiv:2405.12575)."}, "notes": ["In the calculated order, spins are opposed in all of the Mn–Mn pairs at 2.74 Å and in none at 3.76 Å. The real crystal's pattern can be another.", "The remaining notes are on the crystal's structure and ground state.", "A non-collinear magnetic order, of which none was calculated, may be lower.", "r²SCAN can give a metal moments that are too large, or that the real one lacks, and can choose the wrong order.", "r²SCAN's large moments on Mn made several metals' volumes over 5% too large in our tests."], "structure": {"cell": {"a": 4.737, "b": 4.341, "c": 8.071}, "sites": [["Mn", "4c", 0.1616, 0.25, 0.1649], ["Ir", "4c", 0.1649, 0.25, 0.834], ["Ir", "4c", 0.1616, 0.25, 0.4956]], "relaxed_in": "r²SCAN", "starting_structure": "a calculated one from the Alexandria database"}, "values": {"is_altermagnet": true, "largest_spin_moment_within_a_sphere_μB": 3.39, "wave_type": "d", "mean_splitting_in_the_top_1_eV_of_filled_states_eV": 0.043, "mean_splitting_in_the_bottom_1_eV_of_empty_states_eV": 0.057, "largest_splitting_in_those_filled_states_eV": 0.391, "largest_spin_polarisation_of_a_current_percent": 13, "is_clearly_below_other_sorts_of_order": null, "best_other_order_less_best_altermagnet_meV_per_magnetic_atom": 20}, "ground_state": {"method": "r²SCAN", "program": "dft", "energy_above_hull_meV_per_atom": 79, "magnetic_order": "antiferromagnetic"}, "notes_on_the_results": {"notes": ["It is an altermagnet, of d-wave type. No translation or inversion takes one spin's atoms to the other's, but a twofold screw rotation does. So the two spins' bands are split, with a sign that changes across two surfaces through Γ. Of the orders that were searched, the best that isn't an altermagnet lies 20 meV per Mn higher. That compares the best order of each sort on the structure and k-points of the search's rougher runs, and so leaves out what each gains by relaxing. An order that alternates from cell to cell is no altermagnet. For each of the 7 distinct ways to double the cell, the one that is most like this order was also run, with no atom moved from this order's own relaxed structure. The lowest of those, which alternates across the (100) planes, lies 35 meV per Mn higher. The energy that is given for the best other order counts the lowest of the doubled cells too.", "The splittings leave out spin–orbit coupling, and are between each band and the same band of the other spin at its k-point. A mean splitting is over a mesh of 1,009 k-points that is skewed to keep off the planes where symmetry allows no splitting. The largest splitting found in the top 1 eV of the filled states is 0.39 eV, between −0.13 and +0.27 eV from the Fermi level, at a point near k = (0.17, 0.05, 0.25). Bands are paired in order of energy, which understates a splitting where they cross. By BoltzTraP2, at 300 K and with one relaxation time for both spins, a current is polarised by up to 13%, one way roughly along [2 0 1] and the other way roughly along [2 0 −1]. Here k is in the reciprocal axes of the conventional cell."]}, "run_times": {"this_property": ["r²SCAN single point with band energies (12 atoms, 540 k-points, bands at 504 k-points, spin-polarised): 48 s on 16 vCPUs (AMD EPYC).", "BoltzTraP2, band interpolation and Boltzmann transport for one spin (12 atoms, 10 bands, 330 irreducible k-points): 3 s on 16 vCPUs (AMD EPYC).", "r²SCAN single point, 8 runs (spin-polarised): from 13 s (12 atoms, 256 k-points) to 35 s (24 atoms, 128 k-points) on 16 vCPUs (AMD EPYC), summing to 3.5 min.", "Together these used 69 vCPU-minutes."]}}